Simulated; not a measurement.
{"material": "amorphous Al₀.₈La₀.₂O₁.₅ on monolayer WSe₂", "family": "amorphous insulators on monolayer channels", "design": {"channel": "WSe2", "host": "Al", "guest": "La", "share": 0.2, "nitrogen": 0}, "what": "one periodic stack of amorphous Al₀.₈La₀.₂O₁.₅ and monolayer WSe₂, with two interfaces", "formula": "Al43La11W12H8O85Se24", "method": "A stack is periodic, with one perfect trigonal prismatic sheet of 12 formula units between the two faces of a film of the insulator. The film was melted and quenched alone by the learned potential PET-MAD, with every mass set to 25 u, and four hydrogens on each face, which extra anions balance (two H₂O in an oxide). Restraints kept it within 21 Å, the anions apart, and each hydrogen on an anion near its face. That potential, with D3's dispersion, laid the sheet on the film and set the stack's height. Then r²SCAN+rVV10 relaxed its atoms for up to about eight steps at Γ, and r²SCAN at one other k-point lined up the sheet and the film's middle by the potentials at their atoms. The insulator's edges are medians over 6 cells of the glass alone, which PET-MAD quenched and r²SCAN relaxed. They are from PBE0 with 1/ε∞ of exact exchange, in one snapshot of PET-MAD's zero-point and 300 K vibrations. The sheet is cut from the 2H crystal, as r²SCAN+rVV10 relaxes that. Its edges are the free sheet's in HSE06, each moved as spin–orbit coupling moves r²SCAN's. The code is our DFT code, but for the crystal, the spin–orbit shifts and the glass's ε∞, which are VASP's.", "check_against_measurements": {"summary": "This method failed its check, against 20 barriers for holes by photoemission on MoS₂ and WS₂ of one or more layers. A change of insulator was 1.31 eV off (root mean square), where 0.5 was allowed and predicting no change gives 1.28. The values were 1.0 eV off, and the worst, one each of TiO₂ and ZnO, 2.5 eV. Three changes of channel on silica were 0.95 eV off, against 0.57. Six conduction edges by internal photoemission were from 0.4 eV too low to 1.4 eV too high. These figures are from before hydrogen was tethered to the anions in the melt. The channel's gap, which the barrier for electrons subtracts, is unchecked, as are the density, the permittivity and the bonds.", "properties": {}}, "caveats": ["The barriers rest on the dipoles of the film's faces, which the potential and the assumed amount of hydrogen set, and the standard errors leave that out. The potential feels no long-range field, and nothing keeps a film unpolarised. So a stack's barriers are for the film's middle, between faces whose own can differ by 2 eV. An insulator that is grown on a sheet may meet it quite differently, and its screening of the sheet's gap isn't included.", "A stack has a gap if r²SCAN gives it over 0.3 eV at its one k-point. The others are averaged in, and the mean is unsound if they are the majority.", "By our own rule, a cell is partly crystallised if its cations' strongest Bragg peak is over half a perfect crystal's. Glassy ones have 0.15 to 0.4 of it, and some lie between.", "The hybrid's gaps of these glasses can miss those of real films by about 2 eV either way. Silica's is 9.9 eV against a measured 8.9 (Afanas'ev and Stesmans, 2000).", "The quick quench leaves defects in some films, such as molecules of water, or silicon with under four anions."], "this_stack": {"electron_barrier_ev": 2.117, "hole_barrier_ev": 2.845, "r2scan_gap_at_one_k_point_ev": 2.245}, "mean_of_all_stacks": {"electron_barrier_ev": 1.882, "hole_barrier_ev": 3.079, "percent_with_a_gap": 100.0}, "partly_crystallised": false, "strongest_bragg_peak_of_the_cations": 0.203, "closest_pair_across_without_hydrogen": {"atoms": "Se–O", "angstrom": 2.97}, "hydrogens_on_no_anion": 0, "oxygens_with_two_or_more_hydrogens": 0, "quench_ps": 15.0, "structure_from_learned_potential": {"lattice_angstrom": [[11.424, 0.0, 0.0], [-5.712, 9.894, 0.0], [0.0, 0.0, 26.099]], "sites_fractional": [["W", 0.1794, 0.6739, 0.0716], ["Se", 0.8469, 0.3397, 0.0077], ["Se", 0.8459, 0.3397, 0.1352], ["W", 0.3465, 0.0083, 0.0703], ["Se", 0.0137, 0.6731, 0.0075], ["Se", 0.0127, 0.6739, 0.135], ["W", 0.1797, 0.1726, 0.071], ["Se", 0.8476, 0.8407, 0.0069], ["Se", 0.8468, 0.8403, 0.1351], ["W", 0.348, 0.506, 0.0717], ["Se", 0.0137, 0.1741, 0.0073], ["Se", 0.0135, 0.1731, 0.1351], ["W", 0.5145, 0.8411, 0.0705], ["Se", 0.1818, 0.5068, 0.0091], ["Se", 0.1798, 0.5061, 0.135], ["W", 0.5139, 0.3399, 0.0707], ["Se", 0.1789, 0.0063, 0.0066], ["Se", 0.1803, 0.0069, 0.135], ["W", 0.6819, 0.674, 0.0707], ["Se", 0.3466, 0.3399, 0.0073], ["Se", 0.3472, 0.3384, 0.1346], ["W", 0.8471, 0.0066, 0.071], ["Se", 0.5134, 0.6726, 0.0074], ["Se", 0.5161, 0.6743, 0.1338], ["W", 0.6796, 0.1733, 0.0712], ["Se", 0.3459, 0.8392, 0.0073], ["Se", 0.3472, 0.8429, 0.1334], ["W", 0.8465, 0.5066, 0.0712], ["Se", 0.5143, 0.1738, 0.0067], ["Se", 0.5125, 0.1732, 0.1347], ["W", 0.0129, 0.8403, 0.0712], ["Se", 0.681, 0.5069, 0.0069], ["Se", 0.6798, 0.5069, 0.1346], ["W", 0.0126, 0.339, 0.0716], ["Se", 0.6809, 0.0074, 0.007], ["Se", 0.6799, 0.0065, 0.1346], ["Al", 0.8323, 0.064, 0.4135], ["O", 0.0955, 0.1833, 0.5193], ["O", 0.5137, 0.336, 0.3174], ["O", 0.4262, 0.5374, 0.825], ["O", 0.8602, 0.7133, 0.6106], ["O", 0.0426, 0.5042, 0.4837], ["O", 0.5901, 0.6125, 0.2801], ["Al", 0.1698, 0.6873, 0.3724], ["O", 0.2563, 0.212, 0.6791], ["O", 0.7642, 0.4857, 0.752], ["Al", 0.1878, 0.9315, 0.5363], ["O", 0.0524, 0.7122, 0.7875], ["Al", 0.6586, 0.3904, 0.3533], ["O", 0.3685, 0.4839, 0.3501], ["La", 0.2052, 0.4738, 0.2721], ["La", 0.6196, 0.5646, 0.7869], ["O", 0.3014, 0.5561, 0.6337], ["O", 0.0313, 0.3191, 0.6678], ["O", 0.8782, 0.0386, 0.352], ["O", 0.8855, 0.6363, 0.4611], ["O", 0.3574, 0.207, 0.5091], ["O", 0.8885, 0.4222, 0.826], ["Al", 0.6692, 0.8474, 0.5642], ["O", 0.7421, 0.2937, 0.366], ["Al", 0.3147, 0.5985, 0.6998], ["O", 0.0962, 0.7529, 0.5421], ["O", 0.5793, 0.9291, 0.5464], ["Al", 0.855, 0.8519, 0.6388], ["O", 0.3227, 0.9536, 0.2678], ["O", 0.5953, 0.6835, 0.535], ["O", 0.7791, 0.3351, 0.4805], ["Al", 0.9698, 0.0127, 0.5124], ["O", 0.0061, 0.9988, 0.6596], ["O", 0.6901, 0.7885, 0.8019], ["Al", 0.4851, 0.2891, 0.459], ["Al", 0.9918, 0.8178, 0.8216], ["O", 0.1747, 0.1338, 0.3618], ["O", 0.9808, 0.9366, 0.783], ["O", 0.0412, 0.501, 0.3798], ["O", 0.1668, 0.7781, 0.4365], ["La", 0.4938, 0.7803, 0.8229], ["O", 0.6149, 0.0152, 0.7955], ["O", 0.646, 0.446, 0.4142], ["O", 0.8308, 0.1996, 0.8532], ["O", 0.3175, 0.4245, 0.5325], ["O", 0.4936, 0.9557, 0.8839], ["Al", 0.4178, 0.5934, 0.5147], ["O", 0.0552, 0.4395, 0.9103], ["Al", 0.6916, 0.0678, 0.7348], ["O", 0.8183, 0.5156, 0.3241], ["Al", 0.8213, 0.8877, 0.7584], ["Al", 0.4861, 0.1042, 0.6706], ["Al", 0.9933, 0.6759, 0.5985], ["O", 0.6027, 0.4266, 0.5054], ["O", 0.8342, 0.6594, 0.8294], ["O", 0.6686, 0.7925, 0.6277], ["Al", 0.258, 0.6515, 0.5926], ["O", 0.8441, 0.7668, 0.3671], ["Al", 0.2182, 0.7443, 0.7798], ["La", 0.0666, 0.2054, 0.7311], ["Al", 0.4569, 0.9541, 0.5757], ["La", 0.4394, 0.8956, 0.4566], ["Al", 0.045, 0.3974, 0.4322], ["Al", 0.2436, 0.3181, 0.3811], ["O", 0.5427, 0.5139, 0.6821], ["O", 0.1111, 0.3051, 0.3341], ["O", 0.311, 0.0004, 0.6847], ["Al", 0.8934, 0.5633, 0.7974], ["O", 0.3278, 0.7103, 0.3999], ["Al", 0.9065, 0.6942, 0.3223], ["Al", 0.486, 0.0375, 0.8258], ["O", 0.2528, 0.6299, 0.8111], ["O", 0.1746, 0.359, 0.4365], ["O", 0.8503, 0.9344, 0.5626], ["Al", 0.7368, 0.2566, 0.8131], ["Al", 0.726, 0.356, 0.7085], ["O", 0.0847, 0.5841, 0.616], ["O", 0.5344, 0.1693, 0.4401], ["La", 0.6595, 0.5267, 0.5846], ["Al", 0.0479, 0.6662, 0.4817], ["O", 0.8945, 0.7683, 0.2648], ["Al", 0.2608, 0.4806, 0.802], ["O", 0.5316, 0.8977, 0.2942], ["O", 0.7601, 0.2459, 0.7461], ["O", 0.085, 0.8777, 0.877], ["O", 0.3534, 0.9606, 0.5255], ["O", 0.069, 0.7569, 0.3468], ["Al", 0.2461, 0.8261, 0.6688], ["O", 0.444, 0.3269, 0.6058], ["Al", 0.2534, 0.293, 0.4855], ["O", 0.5942, 0.7522, 0.3755], ["Al", 0.7081, 0.2078, 0.4288], ["La", 0.1617, 0.3008, 0.5986], ["O", 0.6651, 0.0321, 0.4246], ["La", 0.7128, 0.8232, 0.3003], ["O", 0.2348, 0.6778, 0.31], ["Al", 0.9647, 0.406, 0.6335], ["O", 0.5438, 0.271, 0.6951], ["O", 0.961, 0.3313, 0.573], ["Al", 0.6002, 0.693, 0.6829], ["O", 0.2215, 0.0501, 0.5883], ["O", 0.8259, 0.0357, 0.7359], ["La", 0.2841, 0.1259, 0.2712], ["Al", 0.3915, 0.1775, 0.571], ["O", 0.3306, 0.6772, 0.5318], ["O", 0.3547, 0.3061, 0.4284], ["Al", 0.1671, 0.0105, 0.6542], ["O", 0.2547, 0.4494, 0.7357], ["Al", 0.7503, 0.4712, 0.47], ["O", 0.1009, 0.8188, 0.6445], ["O", 0.0772, 0.947, 0.4947], ["O", 0.9521, 0.3891, 0.2783], ["O", 0.4905, 0.1132, 0.6017], ["O", 0.3447, 0.8219, 0.6174], ["La", 0.0632, 0.9143, 0.4051], ["Al", 0.356, 0.8214, 0.2748], ["Al", 0.9909, 0.359, 0.8537], ["Al", 0.8996, 0.4187, 0.3383], ["O", 0.3441, 0.9043, 0.7971], ["O", 0.5727, 0.2141, 0.8282], ["O", 0.3577, 0.702, 0.2296], ["Al", 0.9085, 0.4058, 0.5283], ["O", 0.1046, 0.3357, 0.8175], ["O", 0.4602, 0.603, 0.4506], ["O", 0.3263, 0.3606, 0.2584], ["La", 0.6985, 0.7026, 0.4394], ["O", 0.5829, 0.0339, 0.6846], ["Al", 0.4343, 0.3349, 0.6728], ["Al", 0.4244, 0.6334, 0.3887], ["O", 0.8662, 0.5215, 0.5562], ["O", 0.2414, 0.709, 0.7138], ["Al", 0.4665, 0.4552, 0.2982], ["O", 0.8741, 0.9649, 0.4539], ["O", 0.8966, 0.2384, 0.427], ["O", 0.8211, 0.4067, 0.6541], ["O", 0.7712, 0.7711, 0.7064], ["O", 0.4836, 0.7041, 0.7222], ["Al", 0.0376, 0.1302, 0.3234], ["O", 0.0593, 0.058, 0.2684], ["H", 0.4296, 0.7248, 0.2055], ["H", 0.9677, 0.8609, 0.2593], ["H", 0.8976, 0.3867, 0.2497], ["H", 0.563, 0.9827, 0.3114], ["H", 0.1278, 0.9723, 0.8845], ["H", 0.0284, 0.5024, 0.9217], ["H", 0.4325, 0.9382, 0.912], ["H", 0.8067, 0.1065, 0.853]]}, "structure_after_r2scan": {"lattice_angstrom": [[11.424, 0.0, 0.0], [-5.712, 9.894, 0.0], [0.0, 0.0, 26.099]], "sites_fractional": [["W", 0.2069, 0.7125, 0.074], ["Se", 0.873, 0.3788, 0.0094], ["Se", 0.8741, 0.3785, 0.137], ["W", 0.375, 0.0472, 0.0729], ["Se", 0.0412, 0.7123, 0.0094], ["Se", 0.0407, 0.7123, 0.1383], ["W", 0.2077, 0.2132, 0.0729], ["Se", 0.8761, 0.8796, 0.009], ["Se", 0.8742, 0.8792, 0.1374], ["W", 0.3748, 0.5453, 0.073], ["Se", 0.0408, 0.2121, 0.0085], ["Se", 0.0412, 0.2125, 0.1373], ["W", 0.5413, 0.8797, 0.0728], ["Se", 0.2082, 0.5466, 0.0098], ["Se", 0.2053, 0.5422, 0.1365], ["W", 0.5419, 0.3797, 0.0726], ["Se", 0.2069, 0.0454, 0.0093], ["Se", 0.2087, 0.0472, 0.1372], ["W", 0.7095, 0.7126, 0.0727], ["Se", 0.3746, 0.3793, 0.0086], ["Se", 0.3757, 0.3793, 0.1366], ["W", 0.8749, 0.0458, 0.0731], ["Se", 0.5415, 0.7125, 0.0089], ["Se", 0.5435, 0.7128, 0.1358], ["W", 0.7068, 0.2117, 0.0733], ["Se", 0.3727, 0.8783, 0.0097], ["Se", 0.3752, 0.8815, 0.1367], ["W", 0.8746, 0.5463, 0.0736], ["Se", 0.5416, 0.2126, 0.0087], ["Se", 0.5408, 0.2133, 0.1373], ["W", 0.0409, 0.8784, 0.0737], ["Se", 0.7092, 0.5461, 0.0087], ["Se", 0.7076, 0.546, 0.1374], ["W", 0.0398, 0.3773, 0.0725], ["Se", 0.7082, 0.0462, 0.0089], ["Se", 0.7077, 0.0452, 0.1372], ["Al", 0.8304, 0.0661, 0.4072], ["O", 0.0895, 0.1779, 0.5155], ["O", 0.5145, 0.3417, 0.3128], ["O", 0.4098, 0.5132, 0.8246], ["O", 0.8473, 0.6908, 0.6164], ["O", 0.0349, 0.4994, 0.4816], ["O", 0.5823, 0.6169, 0.2744], ["Al", 0.1685, 0.6874, 0.3703], ["O", 0.2456, 0.198, 0.6774], ["O", 0.752, 0.4636, 0.7543], ["Al", 0.1779, 0.9213, 0.5349], ["O", 0.039, 0.6917, 0.7902], ["Al", 0.6607, 0.3991, 0.3485], ["O", 0.3713, 0.4857, 0.3498], ["La", 0.2031, 0.4777, 0.2699], ["La", 0.6073, 0.5461, 0.7881], ["O", 0.2919, 0.5422, 0.6334], ["O", 0.0207, 0.2992, 0.6642], ["O", 0.873, 0.0457, 0.3444], ["O", 0.8792, 0.6325, 0.4621], ["O", 0.3468, 0.1936, 0.5094], ["O", 0.8785, 0.4022, 0.8288], ["Al", 0.6668, 0.8363, 0.5666], ["O", 0.7387, 0.2979, 0.3633], ["Al", 0.3028, 0.5824, 0.6998], ["O", 0.0842, 0.7435, 0.5419], ["O", 0.5691, 0.9119, 0.5494], ["Al", 0.8467, 0.8196, 0.6529], ["O", 0.3246, 0.9569, 0.2662], ["O", 0.5834, 0.667, 0.5412], ["O", 0.7726, 0.3325, 0.4765], ["Al", 0.9651, 0.0082, 0.5051], ["O", 0.9944, 0.9758, 0.6653], ["O", 0.6731, 0.7685, 0.8077], ["Al", 0.4702, 0.2737, 0.4602], ["Al", 0.9779, 0.7946, 0.8258], ["O", 0.1729, 0.1371, 0.3592], ["O", 0.9639, 0.9137, 0.7888], ["O", 0.0389, 0.502, 0.3771], ["O", 0.1624, 0.7712, 0.4349], ["La", 0.4759, 0.7569, 0.8287], ["O", 0.5992, 0.9892, 0.7983], ["O", 0.6564, 0.4698, 0.4066], ["O", 0.8193, 0.1792, 0.8563], ["O", 0.3139, 0.4186, 0.5301], ["O", 0.4788, 0.9352, 0.8872], ["Al", 0.4143, 0.5899, 0.5156], ["O", 0.0575, 0.4145, 0.9109], ["Al", 0.6758, 0.0451, 0.7378], ["O", 0.8219, 0.5186, 0.3182], ["Al", 0.8057, 0.8689, 0.7654], ["Al", 0.474, 0.0869, 0.6721], ["Al", 0.9831, 0.6611, 0.5986], ["O", 0.595, 0.4171, 0.4997], ["O", 0.8203, 0.6362, 0.8321], ["O", 0.6771, 0.7902, 0.632], ["Al", 0.2471, 0.638, 0.593], ["O", 0.8477, 0.7696, 0.3631], ["Al", 0.2047, 0.7242, 0.7812], ["La", 0.0527, 0.1876, 0.7292], ["Al", 0.445, 0.9374, 0.5764], ["La", 0.4376, 0.8818, 0.4573], ["Al", 0.0412, 0.3972, 0.4293], ["Al", 0.2427, 0.3203, 0.379], ["O", 0.5312, 0.4989, 0.6817], ["O", 0.1115, 0.3094, 0.3325], ["O", 0.2987, 0.9849, 0.686], ["Al", 0.8807, 0.5419, 0.7998], ["O", 0.3288, 0.7119, 0.3961], ["Al", 0.9102, 0.6976, 0.318], ["Al", 0.4726, 0.0156, 0.8283], ["O", 0.2368, 0.6071, 0.8121], ["O", 0.1731, 0.3615, 0.4343], ["O", 0.835, 0.9215, 0.548], ["Al", 0.7255, 0.2373, 0.8164], ["Al", 0.7145, 0.3347, 0.7103], ["O", 0.0744, 0.5697, 0.6164], ["O", 0.5297, 0.1691, 0.436], ["La", 0.6499, 0.5105, 0.5814], ["Al", 0.0419, 0.6619, 0.4803], ["O", 0.8981, 0.7731, 0.2608], ["Al", 0.2454, 0.4586, 0.8015], ["O", 0.5319, 0.8985, 0.2912], ["O", 0.7461, 0.2237, 0.7493], ["O", 0.0705, 0.8506, 0.8816], ["O", 0.345, 0.9492, 0.5256], ["O", 0.0712, 0.7596, 0.3439], ["Al", 0.2339, 0.8102, 0.6701], ["O", 0.4359, 0.3115, 0.605], ["Al", 0.2454, 0.2901, 0.4829], ["O", 0.5975, 0.7519, 0.3728], ["Al", 0.7023, 0.2055, 0.425], ["La", 0.1568, 0.291, 0.596], ["O", 0.6628, 0.0305, 0.4224], ["La", 0.7145, 0.8264, 0.2969], ["O", 0.2328, 0.6798, 0.3073], ["Al", 0.9531, 0.3888, 0.6314], ["O", 0.5325, 0.2547, 0.6958], ["O", 0.9531, 0.3219, 0.5697], ["Al", 0.5882, 0.6774, 0.6836], ["O", 0.2092, 0.0364, 0.5881], ["O", 0.8113, 0.0137, 0.7391], ["La", 0.2877, 0.1305, 0.2699], ["Al", 0.3809, 0.1606, 0.5709], ["O", 0.3193, 0.6664, 0.5323], ["O", 0.35, 0.3027, 0.4279], ["Al", 0.1574, 0.9954, 0.6544], ["O", 0.2396, 0.4322, 0.735], ["Al", 0.7418, 0.4666, 0.4628], ["O", 0.0906, 0.8043, 0.6448], ["O", 0.0735, 0.9408, 0.4912], ["O", 0.9492, 0.3844, 0.2755], ["O", 0.478, 0.096, 0.6032], ["O", 0.3325, 0.8071, 0.6186], ["La", 0.0664, 0.9163, 0.4014], ["Al", 0.3559, 0.8235, 0.273], ["Al", 0.9804, 0.3358, 0.8549], ["Al", 0.8978, 0.4181, 0.3351], ["O", 0.3294, 0.8823, 0.8002], ["O", 0.5607, 0.1916, 0.831], ["O", 0.3585, 0.7078, 0.2264], ["Al", 0.8993, 0.3982, 0.5257], ["O", 0.0894, 0.3115, 0.8158], ["O", 0.4661, 0.6266, 0.452], ["O", 0.3228, 0.3643, 0.2567], ["La", 0.7068, 0.7103, 0.4372], ["O", 0.5678, 0.0147, 0.6877], ["Al", 0.4252, 0.3204, 0.6719], ["Al", 0.4284, 0.6366, 0.3874], ["O", 0.8576, 0.5092, 0.5578], ["O", 0.2281, 0.6916, 0.7149], ["Al", 0.4651, 0.4601, 0.2951], ["O", 0.8849, 0.9707, 0.4434], ["O", 0.8935, 0.2391, 0.422], ["O", 0.8102, 0.3825, 0.6562], ["O", 0.7545, 0.7456, 0.7141], ["O", 0.4711, 0.6876, 0.7223], ["Al", 0.0374, 0.1351, 0.3195], ["O", 0.0628, 0.062, 0.2654], ["H", 0.4441, 0.7277, 0.2121], ["H", 0.9693, 0.8674, 0.2562], ["H", 0.8973, 0.3867, 0.2468], ["H", 0.5655, 0.9857, 0.307], ["H", 0.1068, 0.9427, 0.892], ["H", 0.0579, 0.4967, 0.9188], ["H", 0.4136, 0.9163, 0.9139], ["H", 0.7936, 0.0855, 0.8577]]}, "definitions": "The barrier for holes is the channel's valence edge less the insulator's, and that for electrons is the insulator's conduction edge less the channel's. By our own rule, the glass's valence edge passes over one filled level for every 20 anions, which in oxides usually puts it 0.2 to 0.7 eV under the highest, and with nitrogen can put it further. Its conduction edge passes over up to as many empty levels that are spread over fewer than ten atoms.", "run_times": ["r²SCAN and HSE06 on the channel in our DFT code, 2 runs (3 to 12 atoms): 24 to 45 s each on 16 vCPUs (AMD EPYC, Intel Xeon).", "melt, quench and vibrations of the glass with PET-MAD, 6 runs (115 atoms): 1,783 to 2,730 s each on 4 vCPUs (AMD EPYC).", "r²SCAN relaxation of the glass in our DFT code, 6 runs (115 atoms): 101 to 402 s each on 16 vCPUs (AMD EPYC, Intel Xeon).", "levels of the glass in our DFT code, once with HSE06 and twice with dielectric-dependent PBE0, 6 runs (115 atoms): 206 to 384 s each on 16 vCPUs (AMD EPYC, Intel Xeon).", "melt and quench of the film with PET-MAD, 16 runs (147 atoms): 1,744 to 4,597 s each on 4 vCPUs (AMD EPYC).", "relaxation of the sheet on the film with PET-MAD and D3, 16 runs (183 atoms): 332 to 1,284 s each on 4 vCPUs (AMD EPYC, Intel Xeon).", "r²SCAN+rVV10 relaxation of the stack in our DFT code, 16 runs (183 atoms): 75 to 188 s each on 16 vCPUs (AMD EPYC, Intel Xeon)."]}